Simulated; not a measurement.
{"formula": "VCrB", "space_group": "Cmcm", "property": "orbital make-up of the electronic states", "method": {"name": "r²SCAN, with Löwdin's projections of the states", "program": "our DFT code", "known_error": "In our tests on 61 crystals, our DFT code and VASP agreed within 0.05 eV on a centre and 1 point on a share nine times in ten, but another choice of orbitals often changes a share by 10 to 60% of itself, and typically moves a centre by 0.1 eV, or by 0.3 for an early metal's d and 0.7 for a metal's p."}, "notes": ["Our DFT code projects the states on free atoms' orbitals, made orthogonal by Löwdin's method, and our own script averages over energy, so counts and shares are approximate.", "A shell's centre is the mean energy of the middle 80% of its filled states, over all its element's atoms, and its marks are the means around their 10% and 90% points. Its count includes its share of the bonds, so a formally empty shell has one too.", "Energies are from the Fermi level, and states are counted down to −17 eV. A shell may have gaps between its marks, so its centre is a mean and needn't be a level. Weight in a distant band can pull a mark far out, and the centre too.", "Densities of states are of both spins, and are converged to about 5%, except beside narrow peaks and in dips. Those at the Fermi level are averaged over about 0.1 eV, so beside a steep edge they take in its tail.", "The rest of the states lies in shells that aren't named, such as most elements' outer s, or in no orbital, as between the atoms. Most metals' empty p shells aren't projected on, so their neighbours' counts and shares take in part of that weight.", "The remaining notes are on the crystal's structure and ground state.", "r²SCAN puts the magnetic metals Cr, Fe and Co too low in energy beside many of their compounds, so one that has been made can seem unstable, most of all where that element is among its competing phases.", "r²SCAN can give a metal moments that are too large, or that the real one lacks, and can choose the wrong order."], "structure": {"cell": {"a": 2.988, "b": 13.842, "c": 2.959}, "sites": [["V", "4c", 0, 0.0862, 0.25], ["Cr", "4c", 0, 0.2994, 0.25], ["B", "4c", 0, 0.4652, 0.25]], "relaxed_in": "r²SCAN", "starting_structure": "a calculated one from the Alexandria database"}, "values": {"filled_shells": {"V 3d": {"electrons_per_atom": 3.9, "centre_eV": -2.53, "lower_mark_eV": -5.8, "upper_mark_eV": -0.8}, "Cr 3d": {"electrons_per_atom": 5.0, "centre_eV": -2.36, "lower_mark_eV": -3.9, "upper_mark_eV": -1.2}, "B 2p": {"electrons_per_atom": 2.6, "centre_eV": -4.77, "lower_mark_eV": -9.1, "upper_mark_eV": -2.1}}, "states_at_the_fermi_level_per_eV_per_atom": 0.16, "mean_states_per_eV_per_atom_in_ranges_from_the_fermi_level": {"−1.5 to 0 eV": 0.5, "−0.3 to 0 eV": 0.16, "0 to 0.3 eV": 0.27, "0 to 1.5 eV": 0.84}, "shares_at_the_fermi_level_percent": {"V 3d": 66, "Cr 3d": 27, "B 2p": 4, "the rest": 3}, "states_at_the_fermi_level_per_eV_per_atom_of_its_element": {"V 3d": 0.32, "Cr 3d": 0.13, "B 2p": 0.022}}, "ground_state": {"method": "r²SCAN", "program": "our DFT code", "energy_above_hull_meV_per_atom": 81, "magnetic_order": "antiferromagnetic"}, "notes_on_the_results": {"notes": ["Within 1.5 eV of the Fermi level the density of states, per eV and atom and averaged over about 0.1 eV, is highest (1.41) at +1.20 eV. Within 1.5 eV of the Fermi level it is lowest (0.14) at −0.10 eV."]}, "run_times": {"this_property": ["Our DFT code, r²SCAN single point with density of states (6 atoms, 12×12×12 k-mesh, 22×22×22 k-mesh for the density of states, spin-polarised): 3.0 min on 16 vCPUs (Intel Xeon)."]}}